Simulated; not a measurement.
{"material": "amorphous SiO₂/largely crystalline HfO₂ with an oxide layer of 50% Ba and 50% Po", "family": "dipole layers between amorphous silica and largely crystalline hafnia", "design": {"dopant": "Ba", "codopant": "Po", "share": 50}, "added_cations_1e14_per_cm2": {"Ba": 3.63, "Po": 3.63}, "method": "Learned potentials made this structure. NEP89 quenched the two films, and PET-MAD relaxed them, and then, with every mass set to 25 u, melted the middle of the stack at 5000 K, held it at 3200 K for 4.5 ps, cooled it to 1400 K in 9 ps and then to 100 K, and relaxed it. r²SCAN at 500 eV (PAW, Γ point, dipole correction) then relaxed it for up to 12 steps, towards 0.12 eV/Å. Atoms tagged 0 stayed where the potentials put them, and those tagged 2 moved as one body. The undoped stacks' and crystalline oxides' values were calculated beforehand in the DFT code, with the same PAW files. A threshold shift is the vacuum step of a blank, which is the same stack with a layer of HfO₂, less this stack's.", "check_against_measurements": "This method missed its check: for six elements, differences between mean shifts were 0.32 V off, where 0.25 was allowed and predicting no change gives 0.44. That supports a large change's direction, and not its size. The other quantities are unchecked. No measured shift was compared for Ba. No measured shift was compared for Po.", "limits": "There is no silicon channel, gate metal or fixed charge, and the layer was put at the interface by hand. The potentials have no explicit long-range electrostatics. PET-MAD's energies favour large dipoles more than r²SCAN's do, so it probably exaggerates differences between layers. The slab's free faces can set its gap. The melt's height is fixed by an assumed volume for each oxide, which the added thickness mostly repeats.", "note": "This is one small glass. Its step scatters from glass to glass by 0.6 to 1.2 V, depending on the layer, so only the mean of many is a prediction. A state's shares are as the DFT code divides it among the atoms, and another division would give other shares.", "zero_of_the_shifts": "The blank only adds HfO₂ to HfO₂, which should shift nothing, yet its vacuum step lies 0.26 ± 0.05 V from that of the stack with no layer, for an unknown cause. So the zero of these shifts is unsure by about that much, and those from the blank were mostly more negative than the measured ones.", "threshold_shift_of_all_cells_V": {"mean": -1.152, "standard_error": 0.073, "cells": 127, "mean_from_the_stack_with_no_layer": -0.888}, "r2SCAN": {"vacuum_step_hafnia_less_silica_eV": -0.287, "slab_gap_eV": 3.222, "highest_filled_state_shares": {"O": 0.94, "Si": 0.0, "Hf": 0.05, "Ba": 0.01, "Po": 0.0}, "lowest_empty_state_shares": {"O": 0.46, "Si": 0.06, "Hf": 0.01, "Ba": 0.01, "Po": 0.47}, "threshold_shift_V": -1.538, "largest_force_left_eV_per_angstrom": 0.61, "dopants": {"Ba": {"effective_coordination_number": 5.13, "oxygen_bond_angstrom": 2.68, "share_of_its_oxygens_on_Si": 0.57, "share_of_its_oxygens_on_Hf": 0.43}, "Po": {"effective_coordination_number": 4.04, "oxygen_bond_angstrom": 2.126, "share_of_its_oxygens_on_Si": 0.47, "share_of_its_oxygens_on_Hf": 0.53}}, "Si_O_Si_bridges": 41, "oxygens_on_one_Si": 14, "O_O_bonds": 0}, "structure_from_the_learned_potentials": {"cell_angstrom": [10.5, 10.5, 30.0], "elements": "O Si O O O O O O Si Si O O O Si O O O Si O O Si O O O Si Si O Si Si Si Si O O O O O O Si Si O Si O Si O O O O O Si Si O O O Si O O O Si O O Si O Si O O Si Si O O O O O Hf O O O Hf O O O O O O O O O Hf O Hf O O O O O O O Hf O O O O O Hf O Hf O O O Hf O Hf Hf Hf O O O Hf O Hf Hf O O O Hf Hf O Hf O Hf O O Hf O O O Hf O Hf Hf Hf O Hf O O O O O O O Ba Ba Ba O O Po Po O Po Ba O O O O Po", "tags": "11000011000111110101000110110001100010001001010111000100100101010110100021211122221122221212212211122111121222221212111121122122212211111212211111111111111111111111", "positions_angstrom": [[9.35, 4.268, 12.689], [0.775, 1.181, 9.541], [7.84, 9.416, 5.882], [8.157, 5.403, 7.671], [1.144, 0.239, 6.128], [3.814, 4.537, 5.869], [6.084, 8.878, 10.659], [6.797, 0.88, 9.897], [5.002, 1.686, 6.404], [2.759, 5.348, 6.831], [5.724, 2.92, 5.658], [8.183, 9.288, 12.508], [4.303, 0.125, 9.795], [8.073, 0.925, 15.973], [7.026, 4.887, 11.753], [5.442, 6.85, 12.68], [7.448, 3.324, 9.179], [8.588, 5.253, 11.618], [1.737, 1.59, 8.25], [3.463, 1.838, 11.767], [8.158, 5.497, 6.043], [0.932, 2.723, 5.93], [3.029, 6.828, 6.25], [9.186, 4.954, 10.123], [1.081, 7.393, 13.819], [9.995, 9.21, 8.934], [9.79, 8.63, 10.418], [10.122, 4.698, 14.137], [6.322, 9.556, 6.448], [4.019, 7.942, 6.866], [8.679, 4.283, 8.721], [5.079, 5.768, 10.273], [0.572, 5.868, 13.493], [1.177, 5.092, 6.73], [6.14, 9.698, 8.065], [0.122, 8.522, 5.885], [9.298, 4.959, 15.442], [4.744, 5.787, 8.728], [5.435, 4.437, 6.112], [9.903, 0.354, 8.983], [5.524, 5.491, 11.803], [5.652, 0.36, 5.787], [0.051, 3.935, 6.508], [6.042, 1.881, 12.651], [9.838, 3.474, 7.903], [5.192, 2.967, 10.296], [8.956, 8.503, 7.921], [1.779, 0.234, 10.503], [3.298, 0.31, 11.067], [6.227, 2.287, 9.277], [4.578, 7.365, 8.302], [5.369, 8.294, 6.034], [9.338, 4.465, 5.554], [9.331, 8.323, 11.959], [8.583, 6.984, 5.643], [2.973, 9.179, 6.775], [0.292, 2.356, 10.498], [1.333, 9.26, 6.732], [5.412, 1.902, 7.949], [4.586, 4.243, 12.392], [9.041, 8.372, 6.299], [3.758, 9.714, 12.185], [1.845, 1.586, 6.631], [8.805, 6.782, 11.987], [5.596, 4.886, 7.675], [4.925, 2.652, 11.884], [5.826, 10.071, 9.598], [3.397, 1.702, 6.221], [6.731, 0.218, 15.358], [3.217, 5.222, 8.414], [0.969, 8.95, 8.289], [6.674, 5.241, 5.414], [6.486, 7.757, 24.16], [7.734, 2.185, 16.95], [10.442, 6.018, 24.533], [0.932, 0.766, 15.816], [7.943, 9.61, 19.21], [9.281, 2.508, 20.968], [2.384, 9.514, 24.58], [5.189, 9.506, 24.53], [2.703, 4.259, 22.756], [10.483, 4.27, 22.57], [4.316, 1.43, 16.018], [1.344, 9.534, 20.793], [2.385, 6.009, 24.574], [7.959, 0.76, 22.769], [6.485, 0.758, 24.156], [7.631, 9.511, 24.586], [0.023, 4.12, 20.407], [10.49, 0.761, 22.573], [0.977, 7.753, 15.409], [10.435, 2.522, 24.524], [2.709, 0.759, 22.765], [9.5, 3.81, 18.73], [5.24, 7.751, 22.572], [7.961, 7.764, 22.776], [2.79, 9.392, 19.328], [4.047, 2.55, 20.89], [6.6, 9.566, 20.755], [5.232, 4.256, 22.564], [2.379, 2.514, 24.575], [4.068, 9.55, 20.93], [5.335, 0.775, 20.435], [9.252, 9.487, 20.94], [2.79, 2.681, 19.144], [10.491, 7.775, 22.58], [2.747, 9.152, 17.087], [7.955, 4.265, 22.763], [3.823, 6.008, 23.047], [7.626, 2.511, 24.575], [9.073, 6.014, 23.06], [1.235, 4.263, 24.153], [3.119, 6.06, 18.932], [5.238, 0.753, 22.569], [1.673, 7.488, 19.253], [5.188, 6.002, 24.525], [5.655, 7.729, 20.398], [6.577, 2.472, 20.605], [0.08, 7.894, 20.431], [5.58, 4.304, 20.374], [5.184, 2.509, 24.522], [9.607, 8.335, 18.709], [4.695, 8.791, 15.057], [1.241, 7.764, 24.163], [1.236, 0.763, 24.158], [1.276, 2.33, 20.385], [3.824, 9.51, 23.052], [7.631, 6.007, 24.584], [9.069, 2.514, 23.05], [6.639, 5.994, 20.551], [10.441, 9.522, 24.544], [3.819, 2.51, 23.046], [4.17, 4.184, 18.799], [2.684, 7.336, 13.702], [1.138, 0.164, 18.61], [7.912, 2.479, 19.028], [6.864, 8.018, 18.704], [6.481, 4.258, 24.152], [0.087, 0.697, 20.456], [9.077, 9.514, 23.064], [2.71, 7.762, 22.768], [3.084, 7.695, 15.715], [1.731, 4.675, 19.516], [9.76, 6.025, 20.759], [6.548, 0.645, 18.734], [0.701, 3.442, 14.35], [4.069, 5.976, 20.805], [8.765, 10.172, 16.827], [0.198, 8.375, 12.867], [1.714, 3.98, 11.645], [5.262, 3.648, 16.442], [8.379, 6.032, 17.936], [3.762, 0.784, 19.006], [2.031, 2.929, 17.272], [0.248, 2.642, 16.272], [0.376, 9.644, 16.965], [3.429, 6.148, 16.866], [5.109, 10.267, 16.603], [8.55, 1.409, 12.315], [6.723, 4.1, 18.61], [4.2, 7.864, 18.979], [9.03, 1.515, 14.822], [9.157, 0.823, 19.086], [5.659, 8.945, 12.729]]}, "structure_after_r2SCAN": {"cell_angstrom": [10.5, 10.5, 30.0], "elements": "O Si O O O O O O Si Si O O O Si O O O Si O O Si O O O Si Si O Si Si Si Si O O O O O O Si Si O Si O Si O O O O O Si Si O O O Si O O O Si O O Si O Si O O Si Si O O O O O Hf O O O Hf O O O O O O O O O Hf O Hf O O O O O O O Hf O O O O O Hf O Hf O O O Hf O Hf Hf Hf O O O Hf O Hf Hf O O O Hf Hf O Hf O Hf O O Hf O O O Hf O Hf Hf Hf O Hf O O O O O O O Ba Ba Ba O O Po Po O Po Ba O O O O Po", "tags": "11000011000111110101000110110001100010001001010111000100100101010110100021211122221122221212212211122111121222221212111121122122212211111212211111111111111111111111", "positions_angstrom": [[9.261, 4.122, 12.502], [0.791, 1.176, 9.542], [7.84, 9.416, 5.882], [8.157, 5.403, 7.671], [1.144, 0.239, 6.128], [3.814, 4.537, 5.869], [6.084, 8.838, 10.599], [6.772, 0.876, 9.899], [5.002, 1.686, 6.404], [2.759, 5.348, 6.831], [5.724, 2.92, 5.658], [8.213, 9.268, 12.471], [4.293, 0.125, 9.788], [8.242, 0.708, 15.579], [6.985, 4.885, 11.65], [5.516, 6.856, 12.672], [7.448, 3.324, 9.179], [8.543, 5.237, 11.544], [1.737, 1.59, 8.25], [3.466, 1.87, 11.729], [8.158, 5.497, 6.043], [0.932, 2.723, 5.93], [3.029, 6.828, 6.25], [9.197, 5.004, 10.066], [1.11, 7.187, 13.588], [9.995, 9.21, 8.934], [9.814, 8.6, 10.398], [10.082, 4.537, 13.89], [6.322, 9.556, 6.448], [4.019, 7.942, 6.866], [8.679, 4.283, 8.721], [5.011, 5.782, 10.274], [0.488, 5.727, 13.206], [1.177, 5.092, 6.73], [6.14, 9.698, 8.065], [0.122, 8.522, 5.885], [9.164, 4.801, 15.129], [4.744, 5.787, 8.728], [5.435, 4.437, 6.112], [9.903, 0.354, 8.983], [5.508, 5.525, 11.785], [5.652, 0.36, 5.787], [0.051, 3.935, 6.508], [6.056, 1.995, 12.667], [9.838, 3.474, 7.903], [5.185, 2.992, 10.272], [8.956, 8.503, 7.921], [1.781, 0.233, 10.504], [3.309, 0.317, 11.08], [6.221, 2.283, 9.277], [4.578, 7.365, 8.302], [5.369, 8.294, 6.034], [9.338, 4.465, 5.554], [9.329, 8.286, 11.933], [8.583, 6.984, 5.643], [2.973, 9.179, 6.775], [0.297, 2.371, 10.459], [1.333, 9.26, 6.732], [5.412, 1.902, 7.949], [4.566, 4.278, 12.367], [9.041, 8.372, 6.299], [3.797, 9.77, 12.216], [1.845, 1.586, 6.631], [8.787, 6.748, 11.95], [5.596, 4.886, 7.675], [4.915, 2.692, 11.863], [5.811, 10.038, 9.603], [3.397, 1.702, 6.221], [6.749, 0.295, 15.018], [3.217, 5.222, 8.414], [0.969, 8.95, 8.289], [6.674, 5.241, 5.414], [6.872, 7.602, 23.61], [8.111, 2.034, 16.545], [10.829, 5.863, 23.984], [1.259, 0.56, 15.322], [8.333, 9.424, 18.571], [9.717, 2.375, 20.408], [2.771, 9.359, 24.031], [5.576, 9.351, 23.98], [3.089, 4.104, 22.207], [10.87, 4.115, 22.02], [4.723, 1.933, 16.351], [1.716, 9.374, 20.328], [2.771, 5.854, 24.025], [8.345, 0.605, 22.219], [6.871, 0.602, 23.607], [8.017, 9.356, 24.036], [0.537, 3.95, 19.886], [10.876, 0.606, 22.023], [1.145, 7.387, 15.207], [10.821, 2.367, 23.974], [3.095, 0.604, 22.216], [9.986, 3.688, 18.208], [5.626, 7.596, 22.022], [8.348, 7.609, 22.226], [3.09, 9.17, 18.858], [4.441, 2.394, 20.297], [6.993, 9.469, 20.161], [5.618, 4.101, 22.014], [2.765, 2.358, 24.026], [4.451, 9.36, 20.4], [5.675, 0.611, 19.938], [9.623, 9.327, 20.362], [3.26, 2.574, 18.436], [10.878, 7.62, 22.031], [2.82, 8.881, 16.627], [8.342, 4.11, 22.214], [4.209, 5.853, 22.497], [8.012, 2.356, 24.025], [9.46, 5.859, 22.51], [1.621, 4.108, 23.603], [3.556, 5.906, 18.405], [5.624, 0.598, 22.019], [2.06, 7.267, 18.826], [5.574, 5.847, 23.976], [6.033, 7.604, 19.87], [6.972, 2.255, 20.007], [0.452, 7.74, 19.935], [5.979, 4.167, 19.855], [5.57, 2.354, 23.972], [10.04, 8.195, 18.144], [4.876, 8.58, 14.664], [1.627, 7.609, 23.614], [1.622, 0.608, 23.608], [1.71, 2.13, 19.688], [4.211, 9.355, 22.502], [8.017, 5.852, 24.034], [9.455, 2.359, 22.5], [7.016, 5.87, 20.076], [10.827, 9.367, 23.994], [4.206, 2.355, 22.496], [4.645, 4.093, 18.222], [2.688, 7.11, 13.291], [1.428, -0.085, 18.105], [8.402, 2.447, 18.553], [7.246, 7.824, 18.186], [6.867, 4.103, 23.602], [0.461, 0.56, 19.909], [9.464, 9.359, 22.514], [3.096, 7.607, 22.218], [3.344, 7.49, 15.261], [2.222, 4.489, 18.971], [10.194, 5.851, 20.184], [6.704, 0.342, 18.046], [0.738, 3.371, 14.071], [4.476, 5.842, 20.255], [8.825, 9.911, 16.409], [0.207, 8.295, 12.818], [1.798, 4.081, 11.425], [6.085, 3.879, 15.836], [8.853, 5.946, 17.534], [4.081, 0.527, 18.493], [2.147, 2.804, 16.761], [0.427, 2.344, 15.881], [0.657, 9.422, 16.478], [3.857, 5.97, 16.337], [5.264, 10.542, 16.475], [8.57, 1.353, 12.021], [7.215, 4.04, 18.157], [4.581, 7.747, 18.412], [9.236, 1.212, 14.421], [9.474, 0.69, 18.547], [5.721, 8.964, 12.75]]}, "run_times": ["melt and quench of 2 cells with the learned potential PET-MAD, 64 runs (164 atoms): 2,503 to 6,316 s each on 4 vCPUs (AMD EPYC, Intel Xeon).", "r²SCAN relaxation, 127 runs (164 atoms): 469 to 2,619 s each on 16 vCPUs (AMD EPYC, Intel Xeon).", "HSE06 single point, 4 runs (164 atoms): 750 to 1,124 s each on 16 vCPUs (AMD EPYC, Intel Xeon)."]}